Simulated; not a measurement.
{"formula": "CaNi2Si", "space_group": "P6_3/mmc", "property": "surface energy and work function", "of": {"face": "(1 0 -1 1)", "terminations": ["Si, with Ni at 0.42 Å beneath it as cut", "Ni, with Ni at 0.54 Å and Ca at 0.93 Å beneath it as cut"]}, "method": {"name": "r²SCAN on a slab", "program": "dft", "known_error": "In our r²SCAN tests, work functions were 0.2 eV too low on average and up to 0.7 (37 faces of 16 crystals), and five elements' mean surface energies within 21% of measurement; compounds' are untested."}, "notes": ["The slab has no spin, so any moment that Ni would take up at the face is left out.", "The surface stress is rough: in our test on one face of a metal, it went from 0.8 to 1.9 N/m with the mesh and the thickness.", "The cut breaks 14.5 Ca–Ni (3.09 Å), 12.1 Ca–Si (3.36 Å), 12.1 Ni–Si (2.32 Å) and 7.3 Ni–Ni (2.41 Å) bonds per nm², for the two new faces together.", "The slab's two sides differ, so its energy and stress are their means, and any pair of numbers is in the order of the terminations.", "The slab is bare and stoichiometric. A learned potential (PET-OMat) chose its cut and starting positions, from which r²SCAN relaxed it, with its middle held. A reconstruction may have been missed, and no other thickness was tried."], "values": {"mean_surface_energy_J_per_m2": 1.69, "work_function_eV": [4.16, 3.74], "mean_tensile_surface_stress_averaged_over_directions_N_per_m": 0.8, "outer_atoms_move_out_from_slab_middle_A": [{"Si": -0.14}, {"Ni": -0.12}]}, "structure": {"cell": {"a": 3.958, "c": 9.859}, "sites": [["Ca", "2c", "1/3", "2/3", 0.25], ["Ni", "4f", "1/3", "2/3", 0.5385], ["Si", "2a", 0, 0, 0]], "relaxed_in": "r²SCAN", "starting_structure": "a measured one from the Crystallography Open Database", "slab": {"atoms": 32, "thickness_A": 13.0, "surface_cell": {"a": 3.96, "b": 10.62, "gamma": 79.3}}}, "ground_state": {"method": "r²SCAN", "program": "dft", "energy_above_hull_meV_per_atom": 0, "magnetic_order": "none"}, "notes_on_the_results": {"notes": ["Another cut of this face gives 1.68 J/m²."]}, "run_times": {"this_property": ["The learned potential PET-OMat, first guess at the structure, which DFT may not use (8 atoms): 10 s on 4 vCPUs (AMD EPYC).", "The learned potential PET-OMat, screening and relaxations of candidate slabs, 3 runs (at most 112 atoms): from 38 s (1 face) to 3.4 min (14 faces) on 16 vCPUs, summing to 4.8 min.", "r²SCAN relaxation in a fixed cell, 7 runs (cell with vacuum): from 19 s (16 atoms, 100 k-points, 4 steps) to 2.6 min (32 atoms, 40 k-points, 4 steps) on 16 vCPUs (AMD EPYC), summing to 10 min.", "r²SCAN single point, 10 runs: from 18 s (16 atoms, 196 k-points, cell with vacuum) to 2.4 min (32 atoms, 84 k-points, cell with vacuum) on 16 vCPUs (AMD EPYC), summing to 12 min.", "r²SCAN single point, 3 runs (8 atoms): from 18 s (1,372 k-points) to 2.1 min (1,764 k-points) on 4 vCPUs (AMD EPYC), summing to 3.7 min.", "Together these used 7.4 vCPU-hours.", "These runs were for 7 cuts of its faces together."]}}